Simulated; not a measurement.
{"material": "amorphous SiO₂/largely crystalline HfO₂ with an oxide layer of 75% Lu and 25% Gd", "family": "dipole layers between amorphous silica and largely crystalline hafnia", "design": {"dopant": "Lu", "codopant": "Gd", "share": 25}, "added_cations_1e14_per_cm2": {"Gd": 1.81, "Lu": 5.44}, "method": "Learned potentials made this structure. NEP89 quenched the two films, and PET-MAD relaxed them, and then, with every mass set to 25 u, melted the middle of the stack at 5000 K, held it at 3200 K for 4.5 ps, cooled it to 1400 K in 9 ps and then to 100 K, and relaxed it. r²SCAN in VASP at 420 eV (PAW, Γ point, dipole correction) then relaxed it for up to 12 steps, towards 0.12 eV/Å. Atoms tagged 0 stayed where the potentials put them, and those tagged 2 moved as one body. A threshold shift is the vacuum step of a blank, which is the same stack with a layer of HfO₂, less this stack's. The learned potential is poor for open 4f shells, so it melted Y in place of Gd, and only the DFT relaxation tells the two apart. There Gd is trivalent, with its 4f electrons held in the core, so their levels are left out of the gap. Our DFT code has no PAW file of Eu, Gd or Yb with 4f in the core, so VASP calculated these cells. The undoped ones are our DFT code's.", "check_against_measurements": "This method missed its check: for six elements, differences between mean shifts were 0.32 V off, where 0.25 was allowed and predicting no change gives 0.44. That supports a large change's direction, and not its size. The other quantities are unchecked. Measured with Gd alone, in other stacks: about −0.35 V from a cap of unknown dose, though +0.11 V without the gate's silicon overlayer (Caraveo-Frescas et al., Applied Physics Letters, 2012). No measured shift was compared for Lu.", "limits": "There is no silicon channel, gate metal or fixed charge, and the layer was put at the interface by hand. The potentials have no explicit long-range electrostatics. PET-MAD's energies favour large dipoles more than r²SCAN's do, so it probably exaggerates differences between layers. The slab's free faces can set its gap. The melt's height is fixed by an assumed volume for each oxide, which the added thickness mostly repeats.", "note": "This is one small glass. Its step scatters from glass to glass by 0.6 to 1.2 V, depending on the layer, so only the mean of many is a prediction. A state's shares are of its weight inside VASP's PAW spheres, and another division would give other shares.", "zero_of_the_shifts": "The blank only adds HfO₂ to HfO₂, which should shift nothing, yet its vacuum step lies 0.26 ± 0.05 V from that of the stack with no layer, for an unknown cause. So the zero of these shifts is unsure by about that much, and those from the blank were mostly more negative than the measured ones.", "threshold_shift_of_all_cells_V": {"mean": -0.373, "standard_error": 0.072, "cells": 128, "mean_from_the_stack_with_no_layer": -0.108}, "r2SCAN": {"vacuum_step_hafnia_less_silica_eV": -1.986, "slab_gap_eV": 3.947, "highest_filled_state_shares": {"O": 0.98, "Si": 0.01, "Hf": 0.0, "Lu": 0.01, "Gd": 0.0}, "lowest_empty_state_shares": {"O": 0.14, "Si": 0.0, "Hf": 0.84, "Lu": 0.02, "Gd": 0.0}, "threshold_shift_V": 1.01, "largest_force_left_eV_per_angstrom": 0.269, "dopants": {"Gd": {"effective_coordination_number": 4.93, "oxygen_bond_angstrom": 2.251, "share_of_its_oxygens_on_Si": 0.64, "share_of_its_oxygens_on_Hf": 0.09}, "Lu": {"effective_coordination_number": 5.66, "oxygen_bond_angstrom": 2.222, "share_of_its_oxygens_on_Si": 0.31, "share_of_its_oxygens_on_Hf": 0.69}}, "Si_O_Si_bridges": 44, "oxygens_on_one_Si": 9, "O_O_bonds": 0}, "structure_from_the_learned_potentials": {"cell_angstrom": [10.5, 10.5, 29.0], "elements": "O O O O O O Si O Si Si Si O O O O O Si Si Si O O O O O O Si Si Si O O O Si O O O O Si O O O O Si O O O O Si Si O O Si Si O O Si O O O O O Si Si Si Si O O O Si O O O Si O O Hf O O Hf O Hf O O O Hf O Hf O O O O Hf O Hf Hf Hf Hf O O O O O O Hf O O O Hf O Hf O O O O Hf O O Hf Hf O O O Hf O O Hf O Hf O O O Hf Hf O O O Hf Hf O O O O Hf O O O O Lu Gd O O Lu Lu O Lu O O O O Gd O O O Lu Lu", "tags": "10111001101101000101001001100010000101111001000010001111001111100101010121112212222122111221211121121122211112112222121221122112211122122111222111111111111111111111", "positions_angstrom": [[8.154, 2.515, 10.274], [5.072, 6.774, 6.757], [5.518, 6.141, 10.266], [7.49, 4.677, 11.52], [1.075, 8.178, 12.284], [7.881, 7.636, 6.42], [1.552, 8.604, 6.762], [8.261, 9.702, 12.307], [3.981, 5.67, 10.138], [4.148, 9.952, 6.595], [6.999, 9.913, 11.366], [3.144, 6.748, 11.074], [2.979, 3.093, 6.664], [3.41, 1.965, 12.132], [3.766, 5.393, 8.487], [9.77, 1.144, 8.851], [4.413, 2.364, 6.896], [4.148, 0.449, 12.073], [8.202, 1.289, 9.255], [5.717, 2.839, 11.113], [1.189, 4.68, 8.246], [5.832, 3.13, 6.588], [3.006, 9.752, 12.217], [2.469, 7.542, 7.627], [9.342, 5.638, 5.699], [1.616, 6.736, 11.69], [1.019, 1.608, 13.941], [9.357, 4.074, 6.145], [6.7, 7.83, 8.611], [0.802, 9.751, 7.626], [0.88, 6.613, 10.253], [0.252, 5.694, 9.107], [4.373, 0.968, 6.047], [9.897, 6.681, 8.106], [2.63, 5.498, 6.164], [8.076, 6.932, 10.47], [3.447, 0.871, 9.049], [0.781, 0.301, 12.924], [0.849, 9.998, 10.347], [4.852, 3.6, 13.456], [9.356, 5.976, 12.545], [7.42, 2.819, 6.867], [1.883, 1.278, 8.865], [3.077, 6.349, 18.04], [0.444, 3.66, 6.057], [4.423, 2.023, 8.484], [1.805, 4.212, 6.789], [0.62, 0.262, 8.865], [3.651, 10.485, 17.662], [3.784, 10.035, 8.187], [9.432, 7.019, 6.566], [6.34, 7.835, 7.034], [5.894, 0.377, 12.115], [9.682, 4.854, 10.017], [6.571, 7.352, 10.117], [1.603, 1.634, 19.034], [8.34, 2.939, 5.459], [7.462, 1.465, 7.801], [9.843, 4.445, 14.7], [4.078, 0.41, 10.424], [4.374, 3.247, 11.938], [8.779, 5.643, 11.108], [0.801, 4.516, 13.936], [3.541, 6.37, 7.212], [8.438, 3.956, 7.543], [7.509, 0.011, 9.938], [2.795, 9.296, 5.889], [7.26, 3.063, 11.474], [5.598, 9.187, 6.47], [6.143, 8.568, 11.073], [0.24, 7.899, 6.023], [1.458, 9.701, 11.822], [8.0, 3.231, 21.522], [4.377, 0.48, 13.816], [4.642, 6.703, 19.285], [7.16, 3.606, 15.524], [8.0, 10.232, 21.523], [4.161, 1.478, 22.02], [7.444, 10.441, 15.005], [1.496, 6.727, 23.115], [8.044, 1.48, 23.48], [0.028, 6.729, 21.721], [0.027, 3.228, 21.723], [5.405, 1.076, 18.104], [2.791, 4.977, 23.491], [1.496, 3.227, 23.115], [4.966, 1.509, 16.094], [1.093, 9.504, 18.386], [8.303, 3.437, 18.11], [8.043, 4.979, 23.478], [6.751, 3.226, 23.109], [3.966, 8.558, 19.85], [9.414, 4.978, 22.007], [3.176, 3.224, 19.275], [0.515, 8.195, 16.882], [2.652, 10.211, 19.418], [0.35, 1.477, 23.536], [1.665, 9.681, 15.845], [9.267, 4.815, 19.938], [5.604, 1.476, 23.541], [10.232, 1.356, 14.94], [4.621, 5.264, 15.792], [1.497, 10.226, 23.116], [0.349, 4.978, 23.537], [2.75, 6.73, 21.534], [1.424, 5.607, 12.86], [7.018, 3.52, 19.582], [1.439, 4.358, 19.257], [3.587, 10.381, 15.517], [0.026, 10.227, 21.724], [7.024, 6.559, 15.1], [7.935, 6.976, 17.495], [5.274, 10.227, 21.728], [6.75, 6.726, 23.109], [2.791, 1.48, 23.492], [5.603, 8.476, 23.54], [3.836, 6.976, 16.202], [9.414, 1.478, 22.008], [1.774, 6.911, 16.008], [2.749, 3.232, 21.532], [8.001, 6.731, 21.522], [8.704, 6.669, 19.192], [9.357, 0.794, 17.509], [2.791, 8.479, 23.489], [4.163, 8.477, 22.018], [0.023, 6.486, 17.992], [1.5, 5.091, 17.258], [5.603, 4.977, 23.54], [8.043, 8.478, 23.477], [9.014, 8.599, 19.715], [10.302, 3.179, 19.182], [8.338, 0.026, 19.122], [0.349, 8.476, 23.537], [5.274, 3.227, 21.728], [0.963, 3.034, 13.201], [6.751, 10.226, 23.11], [9.414, 8.477, 22.007], [4.055, 1.339, 19.811], [2.956, 3.563, 17.346], [6.753, 10.024, 17.871], [5.275, 6.726, 21.726], [4.161, 4.977, 22.019], [2.749, 10.233, 21.533], [4.126, 4.888, 19.973], [5.395, 7.213, 17.509], [1.866, 4.49, 15.19], [7.076, 8.494, 16.167], [7.854, 5.011, 13.831], [3.658, 4.308, 10.954], [9.408, 8.578, 15.834], [6.284, 1.477, 14.18], [8.95, 2.718, 16.133], [6.638, 5.568, 19.273], [3.75, 3.37, 15.32], [0.252, 3.289, 17.205], [7.685, 2.608, 12.962], [9.474, 1.527, 19.98], [4.608, 8.676, 15.464], [9.318, 9.893, 14.085], [6.878, 1.429, 19.533], [2.246, 1.599, 15.05], [5.387, 3.145, 18.401], [0.918, 0.963, 17.028], [6.592, 5.333, 16.8]]}, "structure_after_r2SCAN": {"cell_angstrom": [10.5, 10.5, 29.0], "elements": "O O O O O O Si O Si Si Si O O O O O Si Si Si O O O O O O Si Si Si O O O Si O O O O Si O O O O Si O O O O Si Si O O Si Si O O Si O O O O O Si Si Si Si O O O Si O O O Si O O Hf O O Hf O Hf O O O Hf O Hf O O O O Hf O Hf Hf Hf Hf O O O O O O Hf O O O Hf O Hf O O O O Hf O O Hf Hf O O O Hf O O Hf O Hf O O O Hf Hf O O O Hf Hf O O O O Hf O O O O Lu Gd O O Lu Lu O Lu O O O O Gd O O O Lu Lu", "tags": "10111001101101000101001001100010000101111001000010001111001111100101010121112212222122111221211121121122211112112222121221122112211122122111222111111111111111111111", "positions_angstrom": [[8.143, 2.496, 10.291], [5.072, 6.774, 6.757], [5.521, 6.129, 10.266], [7.524, 4.665, 11.532], [1.081, 8.2, 12.278], [7.881, 7.636, 6.42], [1.552, 8.604, 6.762], [8.289, 9.706, 12.303], [3.979, 5.675, 10.137], [4.148, 9.952, 6.595], [7.023, 9.899, 11.361], [3.154, 6.769, 11.066], [2.979, 3.093, 6.664], [3.416, 1.966, 12.143], [3.766, 5.393, 8.487], [9.77, 1.144, 8.851], [4.413, 2.364, 6.896], [4.162, 0.452, 12.068], [8.202, 1.289, 9.255], [5.705, 2.867, 11.122], [1.189, 4.68, 8.246], [5.832, 3.13, 6.588], [3.029, 9.745, 12.207], [2.469, 7.542, 7.627], [9.342, 5.638, 5.699], [1.62, 6.762, 11.669], [1.052, 1.643, 13.923], [9.357, 4.074, 6.145], [6.7, 7.83, 8.611], [0.802, 9.751, 7.626], [0.889, 6.631, 10.234], [0.252, 5.694, 9.107], [4.373, 0.968, 6.047], [9.897, 6.681, 8.106], [2.63, 5.498, 6.164], [8.09, 6.901, 10.429], [3.447, 0.871, 9.049], [0.83, 0.342, 12.901], [0.852, 9.999, 10.341], [4.827, 3.64, 13.452], [9.369, 6.024, 12.538], [7.42, 2.819, 6.867], [1.883, 1.278, 8.865], [3.136, 6.341, 17.998], [0.444, 3.66, 6.057], [4.423, 2.023, 8.484], [1.805, 4.212, 6.789], [0.62, 0.262, 8.865], [3.693, 10.535, 17.626], [3.784, 10.035, 8.187], [9.432, 7.019, 6.566], [6.34, 7.835, 7.034], [5.915, 0.369, 12.103], [9.716, 4.841, 10.038], [6.582, 7.33, 10.112], [1.654, 1.662, 18.998], [8.34, 2.939, 5.459], [7.462, 1.465, 7.801], [9.884, 4.484, 14.715], [4.079, 0.423, 10.424], [4.357, 3.266, 11.939], [8.8, 5.64, 11.108], [0.833, 4.545, 13.924], [3.541, 6.37, 7.212], [8.438, 3.956, 7.543], [7.521, -0.001, 9.932], [2.795, 9.296, 5.889], [7.252, 3.058, 11.486], [5.598, 9.187, 6.47], [6.179, 8.541, 11.091], [0.24, 7.899, 6.023], [1.481, 9.718, 11.809], [8.052, 3.262, 21.458], [4.4, 0.464, 13.804], [4.664, 6.719, 19.241], [7.238, 3.671, 15.569], [8.052, 10.263, 21.458], [4.214, 1.508, 21.955], [7.472, 10.391, 14.998], [1.548, 6.757, 23.05], [8.096, 1.51, 23.415], [0.08, 6.759, 21.656], [0.079, 3.259, 21.658], [5.458, 1.103, 18.06], [2.843, 5.008, 23.426], [1.548, 3.257, 23.051], [5.033, 1.516, 16.046], [1.177, 9.531, 18.352], [8.374, 3.445, 18.1], [8.095, 5.009, 23.413], [6.803, 3.256, 23.045], [4.014, 8.585, 19.805], [9.466, 5.008, 21.942], [3.206, 3.253, 19.228], [0.598, 8.219, 16.871], [2.719, 10.246, 19.373], [0.402, 1.507, 23.471], [1.687, 9.717, 15.815], [9.35, 4.854, 19.897], [5.656, 1.506, 23.476], [10.269, 1.386, 14.933], [4.692, 5.251, 15.804], [1.549, 10.256, 23.051], [0.402, 5.009, 23.472], [2.802, 6.761, 21.469], [1.422, 5.634, 12.837], [7.05, 3.531, 19.537], [1.483, 4.372, 19.212], [3.611, 10.393, 15.507], [0.078, 10.257, 21.659], [7.028, 6.61, 15.133], [7.95, 7.004, 17.512], [5.326, 10.257, 21.663], [6.802, 6.756, 23.044], [2.843, 1.511, 23.427], [5.655, 8.506, 23.476], [3.9, 6.964, 16.166], [9.466, 1.508, 21.943], [1.843, 6.93, 15.999], [2.801, 3.262, 21.468], [8.053, 6.761, 21.458], [8.788, 6.696, 19.156], [9.424, 0.831, 17.491], [2.843, 8.51, 23.424], [4.215, 8.507, 21.953], [0.08, 6.515, 17.958], [1.544, 5.106, 17.223], [5.656, 5.007, 23.476], [8.095, 8.509, 23.412], [9.072, 8.633, 19.674], [10.349, 3.202, 19.139], [8.379, 0.06, 19.071], [0.401, 8.506, 23.473], [5.327, 3.257, 21.663], [0.958, 3.067, 13.18], [6.803, 10.256, 23.045], [9.466, 8.507, 21.942], [4.114, 1.37, 19.771], [2.997, 3.587, 17.308], [6.803, 10.048, 17.847], [5.327, 6.756, 21.661], [4.214, 5.007, 21.954], [2.801, 10.263, 21.468], [4.17, 4.902, 19.927], [5.427, 7.246, 17.486], [1.932, 4.51, 15.152], [7.108, 8.489, 16.189], [7.838, 5.052, 13.835], [3.636, 4.32, 10.954], [9.454, 8.574, 15.888], [6.32, 1.375, 14.153], [9.032, 2.789, 16.111], [6.671, 5.553, 19.235], [3.801, 3.394, 15.318], [0.309, 3.319, 17.173], [7.65, 2.583, 12.978], [9.515, 1.551, 19.942], [4.608, 8.697, 15.471], [9.39, 9.867, 14.09], [6.93, 1.453, 19.48], [2.285, 1.629, 15.03], [5.441, 3.153, 18.348], [0.96, 0.979, 17.01], [6.632, 5.354, 16.812]]}, "run_times": ["melt and quench of 2 cells with the learned potential PET-MAD, 64 runs (164 atoms): 4,223 to 5,994 s each on 4 vCPUs (AMD EPYC).", "r²SCAN relaxation in VASP, 128 runs (164 atoms): 2,207 to 19,687 s each on 16 vCPUs (AMD EPYC, Intel Xeon).", "HSE06 single point in VASP, 4 runs (164 atoms): 1,446 to 2,193 s each on 16 vCPUs (AMD EPYC)."]}